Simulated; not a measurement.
{"formula": "Li2SnVBr6", "space_group": "R3", "property": "effective masses", "method": {"name": "r²SCAN+U+rVV10 without spin–orbit coupling or phonons, as the bare bands' conductivity masses, averaged over each edge's carriers at 300 K", "program": "The DFT code and BoltzTraP2 26.3.1"}, "notes": ["A carrier's mass is the harmonic mean over directions.", "The distance to the next band is the least at one k-point, among the states within 0.1 eV of the edge.", "Spin–orbit coupling on its heavy atoms can change the masses markedly.", "The moments are held in their order, which a real crystal may have lost at 300 K. Another order, even of nearly the same energy, can halve or double a heavy mass.", "These masses can depend strongly on the U, and with the same U two codes differed by a quarter in one of our tests. Real carriers in such a crystal may hop as small polarons, which are left out.", "The remaining notes are on the crystal's structure and ground state.", "In our tests on five chlorides and bromides, the gap in r²SCAN with a U was up to 1.5 eV too narrow.", "r²SCAN+U+rVV10 can choose the wrong magnetic order, or give one to a crystal that really has none."], "caution": "Some of these results are doubtful; see the notes after them.", "structure": {"cell": {"a": 6.876, "c": 18.978}, "sites": [["Li", "3a", 0, 0, 0], ["Li", "3a", 0, 0, 0.4902], ["Sn", "3a", 0, 0, 0.1879], ["V", "3a", 0, 0, 0.6797], ["Br", "9b", 0.0008, 0.3328, 0.7523], ["Br", "9b", 0.0145, 0.6305, 0.2596]], "relaxed_in": "r²SCAN+U+rVV10 (U = 1 eV on V)", "starting_structure": "a calculated one from the Alexandria database"}, "values": {"electron_mass_mₑ": 2.5, "electron_masses_by_direction_mₑ": {"in the ab plane": 2.2, "along c": 3.1}, "electron_density_of_states_mass_mₑ": 4.0, "effective_density_of_conduction_states_at_300_K_per_cm3": 2e+20, "distance_to_the_next_conduction_band_of_its_spin_eV": 0.1, "hole_mass_mₑ": 7.7, "hole_masses_by_direction_mₑ": {"in the ab plane": 5.8, "along c": 22}, "hole_density_of_states_mass_mₑ": 12, "effective_density_of_valence_states_at_300_K_per_cm3": 1e+21, "distance_to_the_next_valence_band_of_its_spin_eV": 0.02}, "ground_state": {"method": "r²SCAN+U+rVV10", "program": "dft", "energy_above_hull_meV_per_atom": 50, "magnetic_order": "antiferromagnetic"}, "notes_on_the_results": {"notes": ["The magnetic cell is twice as large as the crystal's primitive cell. That folds the bands, so the next band can be the same one, brought from another wavevector."], "on_the_method": {"known_error": "We have no test on magnets or on bands as narrow as its holes', whose masses depend strongly on the functional and the U, and whose real carriers often hop as small polarons."}}, "run_times": {"this_property": ["r²SCAN+U+rVV10 single point with band energies, 6 runs (20 atoms, 98 k-points, spin-polarised): from 12 s (bands at 20 k-points) to 2.8 min (bands at 320 k-points) on 16 vCPUs, summing to 9.1 min.", "BoltzTraP2, band interpolation and Boltzmann transport (20 atoms, 14 bands, 307 irreducible k-points): 7 s on 4 vCPUs (Intel Xeon).", "Together these used 2.4 vCPU-hours."]}}